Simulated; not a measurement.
{"formula": "CaLaF5", "space_group": "C2/c", "property": "electronic permittivity and Born charges", "method": {"name": "HSE06 perturbation theory, with the ions held, on the structure from r²SCAN", "program": "dft", "known_error": "In our tests of HSE06 on 19 crystals without moments, the electronic permittivity was typically 2% from the measured one, and at worst 35% too low."}, "notes": ["The indices and the reflectance, at normal incidence, hold well below the gap and above the vibrations, and the polarisability is by Clausius and Mossotti's relation. A single permittivity is a mean over directions, and the single index and the reflectance follow from the mean electronic permittivity. The principal indices are listed lowest first, and the birefringence is their spread.", "Tensors have x along a and y in the plane of a and b, and a Born tensor is that of the atom at its site's listed position, with a row for each direction of the field. An element's sites are numbered in the structure's order.", "The remaining notes are on the crystal's structure and ground state.", "The gap of a halide in r²SCAN is typically 25 to 35% too narrow, by our tests."], "caution": "Some of these results are doubtful; see the notes after them.", "structure": {"cell": {"a": 4.362, "b": 15.895, "c": 5.716, "beta": 93.58}, "sites": [["Ca", "4e", 0, 0.1854, 0.25], ["La", "4e", 0, 0.4209, 0.25], ["F", "4e", 0, 0.8647, 0.25], ["F", "8f", -0.0005, 0.3005, -0.0089], ["F", "8f", 0.2482, 0.4507, 0.624]], "relaxed_in": "r²SCAN", "starting_structure": "a guess, made by putting other elements into a structure that a learned potential had relaxed, and scaling its cell"}, "values": {"electronic_permittivity": 2.36, "refractive_index": 1.54, "principal_refractive_indices": [1.514, 1.547, 1.549], "birefringence": 0.035, "reflectance_below_the_gap": 0.045, "electronic_polarisability_Å3_per_formula_unit": 7.37, "electronic_permittivity_tensor": [[2.34, 0, 0.05], [0, 2.39, 0], [0.05, 0, 2.35]], "born_charges_e": [{"site": "Ca", "mean": 2.47, "tensor": [[2.4, 0, 0.11], [0, 2.59, 0], [0.12, 0, 2.42]]}, {"site": "La", "mean": 3.87, "tensor": [[3.87, 0, 0.22], [0, 3.93, 0], [0.22, 0, 3.83]]}, {"site": "F1", "mean": -1.32, "tensor": [[-2.15, 0, 0.01], [0, -0.91, 0], [0.02, 0, -0.89]]}, {"site": "F2", "mean": -1.24, "tensor": [[-1.05, 0, -0.01], [0.01, -1.44, -0.15], [-0.01, -0.17, -1.23]]}, {"site": "F3", "mean": -1.27, "tensor": [[-1.01, 0.28, -0.17], [0.25, -1.36, -0.26], [-0.17, -0.28, -1.44]]}]}, "ground_state": {"method": "r²SCAN", "program": "dft", "energy_above_hull_meV_per_atom": 142, "magnetic_order": "none"}, "notes_on_the_results": {"notes": ["The structure's stability wasn't tested in HSE06. In r²SCAN a vibration at Γ is imaginary, at 94i cm⁻¹."]}, "run_times": {"this_property": ["HSE06 single point (14 atoms, 15 k-points): 13 s on 16 vCPUs (Intel Xeon).", "HSE06 DFPT permittivity and Born charges with their ground state (14 atoms, 15 k-points, further k-points of its own for the field's response): 46 s on 16 vCPUs (Intel Xeon).", "Together these used 16 vCPU-minutes."]}}